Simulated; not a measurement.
{"material": "amorphous Hf₂Sc₂O₇ on GaN", "family": "amorphous insulators on GaN and silicon carbide", "design": {"channel": "GaN", "host": "Hf", "guest": "Sc", "share": 0.5, "nitrogen": 0}, "what": "one periodic stack of amorphous Hf₂Sc₂O₇ and GaN(0001), with two interfaces", "formula": "Ga120Hf20Sc20H18N120O79", "method": "Quenched from the melt with the learned potential PET-MAD, and partly relaxed in r²SCAN with the channel's inner planes held. The barriers use this stack's line-up, HSE06 edges for the channel, and dielectric-dependent PBE0 edges for the vibrating glass. The channel is two mirrored halves, whose backs are capped with hydrogen and face each other across a gap.", "check_against_measurements": {"summary": "Barriers for holes were compared with 18 photoemission values from three groups, mostly of simple oxides on GaN. A change of insulator within one group's values was 0.63 eV off, against 1.03 eV for predicting no change, but among the metal oxides alone it was hardly better than predicting no change. Barriers for electrons failed the same check (1.6 eV off, no better than no change), and oxynitrides, the interface's own dipole and the other properties are unchecked.", "properties": {"barrier for holes": {"bar": "missed, with an error in a change of 0.63 eV, where 0.5 was allowed and predicting no change gives 1.03", "least_change_taken_as_resolved": "0.65 eV"}}, "failed": {"barrier for electrons": "an error in a change of 1.63 eV, against a bar of 0.50 and 1.60 for predicting no change"}}, "known_limit": "Against 12 measured cases on GaN and SiC, ten of this method's conduction edges were within about 0.8 eV, as often high as low. MgO's was about 3 eV too low, and that of an oxide of Al and Ti 1.5 eV too high. So a change in the barrier for electrons between insulators was no better than predicting none.", "caveats": ["By our own rule, a cell is partly crystallised if its cations' strongest Bragg peak is over half a perfect crystal's. Glassy ones have 0.15 to 0.4 of it, and some lie between.", "The hybrid's gaps of these glasses can miss those of real films by about 2 eV either way. Silica's is 9.9 eV against a measured 8.9 (Afanas'ev and Stesmans, 2000), and MgO's barriers on GaN are 2.3 eV for holes and 0.1 for electrons, against a measured 1.2 and 2.8 (Supardan and colleagues, 2019)."], "against_photoemission": "This very pair wasn't compared. In the check's HfO₂ on GaN, the barrier for holes is 0.31 eV above the median of 2 series of measurements (whose values span 1.3 eV). This design may miss by another amount.", "quench_ps": 13.8, "partly_crystallised": false, "strongest_bragg_peak_of_the_cations": 0.344, "barriers_ev": {"electrons": 2.118, "holes": 0.806}, "r2scan_gap_at_one_k_point_ev": 2.047, "largest_force_left_ev_angstrom": 0.12, "structure_from_learned_potential": {"lattice_angstrom": [[9.567, 5.524, 0.0], [-9.567, 5.524, 0.0], [0.0, 0.0, 46.588]], "sites_fractional": [["Ga", 0.9886, 0.4903, 0.5998], ["Ga", 0.1581, 0.8274, 0.6002], ["Ga", 0.9924, 0.991, 0.6028], ["Ga", 0.1585, 0.3255, 0.6013], ["Ga", 0.3199, 0.6596, 0.6021], ["Ga", 0.3231, 0.158, 0.6035], ["Ga", 0.4845, 0.4966, 0.6016], ["Ga", 0.6559, 0.8283, 0.602], ["Ga", 0.4927, 0.9957, 0.6021], ["Ga", 0.6602, 0.3304, 0.6036], ["Ga", 0.8216, 0.6592, 0.6035], ["Ga", 0.8261, 0.1614, 0.6023], ["N", 0.1558, 0.6596, 0.5875], ["N", 0.3267, 0.9945, 0.5881], ["N", 0.159, 0.157, 0.5882], ["N", 0.3206, 0.495, 0.5875], ["N", 0.4889, 0.8269, 0.5887], ["N", 0.491, 0.3289, 0.5901], ["N", 0.6564, 0.6617, 0.5886], ["N", 0.8268, 0.9945, 0.589], ["N", 0.6611, 0.1649, 0.5888], ["N", 0.8232, 0.4954, 0.5884], ["N", 0.9885, 0.8247, 0.5885], ["N", 0.9915, 0.3256, 0.5877], ["Ga", 0.1658, 0.6659, 0.546], ["Ga", 0.333, 0.9999, 0.5465], ["Ga", 0.1661, 0.165, 0.5466], ["Ga", 0.3319, 0.4996, 0.5461], ["Ga", 0.4985, 0.8326, 0.5467], ["Ga", 0.4989, 0.3325, 0.5473], ["Ga", 0.6657, 0.6662, 0.5468], ["Ga", 0.833, 0.9995, 0.5468], ["Ga", 0.6664, 0.167, 0.5468], ["Ga", 0.8315, 0.4997, 0.5465], ["Ga", 0.998, 0.8323, 0.5466], ["Ga", 0.9992, 0.332, 0.5461], ["N", 0.0, 0.5, 0.5328], ["N", 0.1667, 0.8333, 0.5328], ["N", 0.0, 0.0, 0.5328], ["N", 0.1667, 0.3333, 0.5328], ["N", 0.3333, 0.6667, 0.5328], ["N", 0.3333, 0.1667, 0.5328], ["N", 0.5, 0.5, 0.5328], ["N", 0.6667, 0.8333, 0.5328], ["N", 0.5, 0.0, 0.5328], ["N", 0.6667, 0.3333, 0.5328], ["N", 0.8333, 0.6667, 0.5328], ["N", 0.8333, 0.1667, 0.5328], ["Ga", 0.0, 0.5, 0.4908], ["Ga", 0.1667, 0.8333, 0.4908], ["Ga", 0.0, 0.0, 0.4908], ["Ga", 0.1667, 0.3333, 0.4908], ["Ga", 0.3333, 0.6667, 0.4908], ["Ga", 0.3333, 0.1667, 0.4908], ["Ga", 0.5, 0.5, 0.4908], ["Ga", 0.6667, 0.8333, 0.4908], ["Ga", 0.5, 0.0, 0.4908], ["Ga", 0.6667, 0.3333, 0.4908], ["Ga", 0.8333, 0.6667, 0.4908], ["Ga", 0.8333, 0.1667, 0.4908], ["N", 0.1667, 0.6667, 0.477], ["N", 0.3333, 1.0, 0.477], ["N", 0.1667, 0.1667, 0.477], ["N", 0.3333, 0.5, 0.477], ["N", 0.5, 0.8333, 0.477], ["N", 0.5, 0.3333, 0.477], ["N", 0.6667, 0.6667, 0.477], ["N", 0.8333, 1.0, 0.477], ["N", 0.6667, 0.1667, 0.477], ["N", 0.8333, 0.5, 0.477], ["N", 0.0, 0.8333, 0.477], ["N", 1.0, 0.3333, 0.477], ["Ga", 0.1667, 0.6667, 0.435], ["Ga", 0.3333, 1.0, 0.435], ["Ga", 0.1667, 0.1667, 0.435], ["Ga", 0.3333, 0.5, 0.435], ["Ga", 0.5, 0.8333, 0.435], ["Ga", 0.5, 0.3333, 0.435], ["Ga", 0.6667, 0.6667, 0.435], ["Ga", 0.8333, 1.0, 0.435], ["Ga", 0.6667, 0.1667, 0.435], ["Ga", 0.8333, 0.5, 0.435], ["Ga", 0.0, 0.8333, 0.435], ["Ga", 1.0, 0.3333, 0.435], ["N", 0.0, 0.5, 0.4213], ["N", 0.1667, 0.8333, 0.4213], ["N", 0.0, 0.0, 0.4213], ["N", 0.1667, 0.3333, 0.4213], ["N", 0.3333, 0.6667, 0.4213], ["N", 0.3333, 0.1667, 0.4213], ["N", 0.5, 0.5, 0.4213], ["N", 0.6667, 0.8333, 0.4213], ["N", 0.5, 0.0, 0.4213], ["N", 0.6667, 0.3333, 0.4213], ["N", 0.8333, 0.6667, 0.4213], ["N", 0.8333, 0.1667, 0.4213], ["Ga", 0.0, 0.5, 0.3793], ["Ga", 0.1667, 0.8333, 0.3793], ["Ga", 0.0, 0.0, 0.3793], ["Ga", 0.1667, 0.3333, 0.3793], ["Ga", 0.3333, 0.6667, 0.3793], ["Ga", 0.3333, 0.1667, 0.3793], ["Ga", 0.5, 0.5, 0.3793], ["Ga", 0.6667, 0.8333, 0.3793], ["Ga", 0.5, 0.0, 0.3793], ["Ga", 0.6667, 0.3333, 0.3793], ["Ga", 0.8333, 0.6667, 0.3793], ["Ga", 0.8333, 0.1667, 0.3793], ["N", 0.1667, 0.6667, 0.3655], ["N", 0.3333, 1.0, 0.3655], ["N", 0.1667, 0.1667, 0.3655], ["N", 0.3333, 0.5, 0.3655], ["N", 0.5, 0.8333, 0.3655], ["N", 0.5, 0.3333, 0.3655], ["N", 0.6667, 0.6667, 0.3655], ["N", 0.8333, 1.0, 0.3655], ["N", 0.6667, 0.1667, 0.3655], ["N", 0.8333, 0.5, 0.3655], ["N", 0.0, 0.8333, 0.3655], ["N", 1.0, 0.3333, 0.3655], ["H", 0.3333, 1.0, 0.3436], ["H", 0.1667, 0.1667, 0.3436], ["H", 0.3333, 0.5, 0.3436], ["H", 0.5, 0.8333, 0.3436], ["H", 0.6667, 0.6667, 0.3436], ["H", 0.6667, 0.1667, 0.3436], ["H", 0.8333, 0.5, 0.3436], ["H", 0.0, 0.8333, 0.3436], ["H", 1.0, 0.3333, 0.3436], ["Ga", 0.9999, 0.4989, 0.9999], ["Ga", 0.1696, 0.8358, 0.0073], ["Ga", 0.0037, 0.0055, 0.0001], ["Ga", 0.1719, 0.3377, 0.0004], ["Ga", 0.339, 0.6687, 0.0013], ["Ga", 0.3383, 0.1738, 0.9991], ["Ga", 0.5046, 0.5028, 0.0002], ["Ga", 0.6739, 0.8378, 0.9997], ["Ga", 0.5069, 0.0059, 0.0006], ["Ga", 0.6693, 0.3355, 0.9994], ["Ga", 0.8358, 0.6667, 0.9998], ["Ga", 0.8377, 0.1686, 0.9997], ["N", 0.169, 0.6672, 0.0135], ["N", 0.3372, 0.004, 0.0133], ["N", 0.1713, 0.1706, 0.0136], ["N", 0.3385, 0.5027, 0.0145], ["N", 0.5051, 0.8375, 0.0138], ["N", 0.5056, 0.3378, 0.0141], ["N", 0.6706, 0.6702, 0.0136], ["N", 0.836, 0.0032, 0.0143], ["N", 0.6724, 0.1714, 0.0138], ["N", 0.8355, 0.5009, 0.014], ["N", 0.0023, 0.8359, 0.0137], ["N", 0.0032, 0.3346, 0.0139], ["Ga", 0.1667, 0.6646, 0.0565], ["Ga", 0.3359, 0.0028, 0.0563], ["Ga", 0.1675, 0.1675, 0.0555], ["Ga", 0.3342, 0.4997, 0.056], ["Ga", 0.5016, 0.8342, 0.0557], ["Ga", 0.5014, 0.3344, 0.0557], ["Ga", 0.6667, 0.667, 0.0555], ["Ga", 0.8332, 0.0005, 0.0558], ["Ga", 0.6684, 0.1681, 0.0556], ["Ga", 0.833, 0.4996, 0.0556], ["Ga", 0.9982, 0.8335, 0.0564], ["Ga", 0.0001, 0.3328, 0.0556], ["N", 0.0, 0.5, 0.0695], ["N", 0.1667, 0.8333, 0.0695], ["N", 0.0, 0.0, 0.0695], ["N", 0.1667, 0.3333, 0.0695], ["N", 0.3333, 0.6667, 0.0695], ["N", 0.3333, 0.1667, 0.0695], ["N", 0.5, 0.5, 0.0695], ["N", 0.6667, 0.8333, 0.0695], ["N", 0.5, 0.0, 0.0695], ["N", 0.6667, 0.3333, 0.0695], ["N", 0.8333, 0.6667, 0.0695], ["N", 0.8333, 0.1667, 0.0695], ["Ga", 0.0, 0.5, 0.1115], ["Ga", 0.1667, 0.8333, 0.1115], ["Ga", 0.0, 0.0, 0.1115], ["Ga", 0.1667, 0.3333, 0.1115], ["Ga", 0.3333, 0.6667, 0.1115], ["Ga", 0.3333, 0.1667, 0.1115], ["Ga", 0.5, 0.5, 0.1115], ["Ga", 0.6667, 0.8333, 0.1115], ["Ga", 0.5, 0.0, 0.1115], ["Ga", 0.6667, 0.3333, 0.1115], ["Ga", 0.8333, 0.6667, 0.1115], ["Ga", 0.8333, 0.1667, 0.1115], ["N", 0.1667, 0.6667, 0.1252], ["N", 0.3333, 1.0, 0.1252], ["N", 0.1667, 0.1667, 0.1252], ["N", 0.3333, 0.5, 0.1252], ["N", 0.5, 0.8333, 0.1252], ["N", 0.5, 0.3333, 0.1252], ["N", 0.6667, 0.6667, 0.1252], ["N", 0.8333, 1.0, 0.1252], ["N", 0.6667, 0.1667, 0.1252], ["N", 0.8333, 0.5, 0.1252], ["N", 0.0, 0.8333, 0.1252], ["N", 1.0, 0.3333, 0.1252], ["Ga", 0.1667, 0.6667, 0.1672], ["Ga", 0.3333, 1.0, 0.1672], ["Ga", 0.1667, 0.1667, 0.1672], ["Ga", 0.3333, 0.5, 0.1672], ["Ga", 0.5, 0.8333, 0.1672], ["Ga", 0.5, 0.3333, 0.1672], ["Ga", 0.6667, 0.6667, 0.1672], ["Ga", 0.8333, 1.0, 0.1672], ["Ga", 0.6667, 0.1667, 0.1672], ["Ga", 0.8333, 0.5, 0.1672], ["Ga", 0.0, 0.8333, 0.1672], ["Ga", 1.0, 0.3333, 0.1672], ["N", 0.0, 0.5, 0.181], ["N", 0.1667, 0.8333, 0.181], ["N", 0.0, 0.0, 0.181], ["N", 0.1667, 0.3333, 0.181], ["N", 0.3333, 0.6667, 0.181], ["N", 0.3333, 0.1667, 0.181], ["N", 0.5, 0.5, 0.181], ["N", 0.6667, 0.8333, 0.181], ["N", 0.5, 0.0, 0.181], ["N", 0.6667, 0.3333, 0.181], ["N", 0.8333, 0.6667, 0.181], ["N", 0.8333, 0.1667, 0.181], ["Ga", 0.0, 0.5, 0.223], ["Ga", 0.1667, 0.8333, 0.223], ["Ga", 0.0, 0.0, 0.223], ["Ga", 0.1667, 0.3333, 0.223], ["Ga", 0.3333, 0.6667, 0.223], ["Ga", 0.3333, 0.1667, 0.223], ["Ga", 0.5, 0.5, 0.223], ["Ga", 0.6667, 0.8333, 0.223], ["Ga", 0.5, 0.0, 0.223], ["Ga", 0.6667, 0.3333, 0.223], ["Ga", 0.8333, 0.6667, 0.223], ["Ga", 0.8333, 0.1667, 0.223], ["N", 0.1667, 0.6667, 0.2367], ["N", 0.3333, 1.0, 0.2367], ["N", 0.1667, 0.1667, 0.2367], ["N", 0.3333, 0.5, 0.2367], ["N", 0.5, 0.8333, 0.2367], ["N", 0.5, 0.3333, 0.2367], ["N", 0.6667, 0.6667, 0.2367], ["N", 0.8333, 1.0, 0.2367], ["N", 0.6667, 0.1667, 0.2367], ["N", 0.8333, 0.5, 0.2367], ["N", 0.0, 0.8333, 0.2367], ["N", 1.0, 0.3333, 0.2367], ["H", 0.3333, 1.0, 0.2586], ["H", 0.1667, 0.1667, 0.2586], ["H", 0.3333, 0.5, 0.2586], ["H", 0.5, 0.8333, 0.2586], ["H", 0.6667, 0.6667, 0.2586], ["H", 0.6667, 0.1667, 0.2586], ["H", 0.8333, 0.5, 0.2586], ["H", 0.0, 0.8333, 0.2586], ["H", 1.0, 0.3333, 0.2586], ["O", 0.7858, 0.6453, 0.6429], ["O", 0.9307, 0.3231, 0.7459], ["O", 0.9736, 0.3413, 0.8015], ["Hf", 0.4038, 0.6139, 0.673], ["O", 0.6761, 0.5017, 0.917], ["O", 0.2005, 0.0555, 0.8904], ["Sc", 0.7827, 0.7973, 0.6668], ["Hf", 0.0139, 0.3455, 0.9348], ["O", 0.1989, 0.4991, 0.7539], ["Sc", 0.8338, 0.3322, 0.6703], ["Sc", 0.9187, 0.9718, 0.7241], ["O", 0.9902, 0.0101, 0.962], ["Hf", 0.4934, 0.3247, 0.9323], ["Hf", 0.3702, 0.5043, 0.7696], ["O", 0.1009, 0.2991, 0.8572], ["O", 0.7615, 0.9878, 0.7469], ["O", 0.4783, 0.8291, 0.6906], ["Hf", 0.8697, 0.0065, 0.9319], ["Sc", 0.1024, 0.4398, 0.7145], ["Sc", 0.0161, 0.4969, 0.7705], ["O", 0.3148, 0.1236, 0.6427], ["O", 0.5098, 0.7063, 0.7677], ["O", 0.2837, 0.4383, 0.6962], ["Hf", 0.9626, 0.695, 0.7263], ["O", 0.6999, 0.0763, 0.793], ["Hf", 0.1965, 0.6707, 0.8875], ["O", 0.5295, 0.0157, 0.9614], ["O", 0.2824, 0.4833, 0.8094], ["O", 0.6467, 0.8372, 0.6417], ["O", 0.6719, 0.9974, 0.9163], ["O", 0.2304, 0.6332, 0.6943], ["Sc", 0.556, 0.0863, 0.8204], ["O", 0.1151, 0.7919, 0.6932], ["Hf", 0.1101, 0.4454, 0.8336], ["O", 0.8168, 0.9857, 0.6866], ["O", 0.9706, 0.4763, 0.6396], ["O", 0.2519, 0.1715, 0.7948], ["O", 0.6616, 0.1626, 0.6868], ["O", 0.5938, 0.6421, 0.6847], ["O", 0.4554, 0.5036, 0.6409], ["O", 0.4145, 0.9122, 0.7474], ["O", 0.349, 0.3626, 0.9131], ["O", 0.8437, 0.338, 0.9157], ["O", 0.8448, 0.1724, 0.9589], ["Sc", 0.8198, 0.8775, 0.8397], ["Sc", 0.5028, 0.844, 0.9404], ["Hf", 0.0276, 0.708, 0.8322], ["O", 0.1273, 0.8693, 0.8027], ["O", 0.8672, 0.7807, 0.704], ["O", 0.5154, 0.1758, 0.9099], ["Sc", 0.6013, 0.4867, 0.6624], ["O", 0.0389, 0.5539, 0.8572], ["Hf", 0.6695, 0.1723, 0.9326], ["O", 0.1445, 0.7141, 0.7448], ["O", 0.7899, 0.9714, 0.8706], ["O", 0.3656, 0.2001, 0.9613], ["O", 0.0376, 0.6826, 0.9109], ["O", 0.1134, 0.1043, 0.6946], ["O", 0.6835, 0.8423, 0.9595], ["O", 0.1412, 0.8114, 0.6398], ["Hf", 0.5878, 0.8683, 0.878], ["Sc", 0.1648, 0.9728, 0.6673], ["O", 0.9845, 0.9704, 0.6436], ["O", 0.1389, 0.2893, 0.6392], ["Sc", 0.8654, 0.53, 0.9327], ["O", 0.8603, 0.8373, 0.914], ["O", 0.8298, 0.6522, 0.961], ["O", 0.5195, 0.6905, 0.9139], ["O", 0.5198, 0.4917, 0.803], ["Hf", 0.3127, 0.8384, 0.7109], ["O", 0.663, 0.3226, 0.9591], ["Sc", 0.6917, 0.674, 0.9346], ["O", 0.9495, 0.5206, 0.6954], ["Sc", 0.4144, 0.2688, 0.8188], ["O", 0.4871, 0.3238, 0.6884], ["O", 0.386, 0.8349, 0.903], ["O", 0.9859, 0.4849, 0.9609], ["Sc", 0.3712, 0.019, 0.8777], ["O", 0.3841, 0.3647, 0.8549], ["O", 0.5122, 0.0135, 0.6413], ["Hf", 0.104, 0.641, 0.6627], ["O", 0.1785, 0.5062, 0.9135], ["O", 0.3584, 0.676, 0.962], ["O", 0.9764, 0.2888, 0.6887], ["O", 0.6595, 0.3389, 0.6443], ["O", 0.1814, 0.3778, 0.9616], ["Sc", 0.1995, 0.2382, 0.8834], ["O", 0.306, 0.6059, 0.8593], ["Hf", 0.6429, 0.9886, 0.6684], ["Sc", 0.6998, 0.4799, 0.7899], ["O", 0.6051, 0.7398, 0.8469], ["O", 0.8376, 0.5948, 0.8175], ["O", 0.3422, 0.0173, 0.6935], ["O", 0.9465, 0.8144, 0.8551], ["O", 0.1914, 0.8285, 0.8655], ["Hf", 0.4355, 0.548, 0.839], ["O", 0.2852, 0.6439, 0.6417], ["O", 0.5459, 0.0006, 0.8595], ["O", 0.9174, 0.0018, 0.8055], ["O", 0.8571, 0.5472, 0.7576], ["O", 0.825, 0.1535, 0.6428], ["Sc", 0.4922, 0.1639, 0.6669], ["O", 0.0085, 0.876, 0.7495], ["O", 0.3891, 0.3697, 0.7461], ["O", 0.1287, 0.6321, 0.8041], ["O", 0.0355, 0.1285, 0.7546], ["O", 0.5043, 0.5067, 0.9595], ["O", 0.0199, 0.1854, 0.9139], ["Hf", 0.8914, 0.1682, 0.7729], ["Sc", 0.3175, 0.2852, 0.7091], ["Hf", 0.0019, 0.1543, 0.6645], ["O", 0.4043, 0.1112, 0.841], ["Hf", 0.5722, 0.9063, 0.7673], ["O", 0.4388, 0.8986, 0.8012], ["Sc", 0.0392, 0.8576, 0.8931], ["Hf", 0.3479, 0.5201, 0.9352], ["O", 0.5987, 0.2845, 0.8037], ["Sc", 0.2521, 0.8133, 0.7822], ["Hf", 0.0768, 0.0115, 0.7841]]}, "structure_after_r2scan": {"lattice_angstrom": [[9.567, 5.524, 0.0], [-9.567, 5.524, 0.0], [0.0, 0.0, 46.588]], "sites_fractional": [["Ga", 0.9929, 0.4939, 0.6], ["Ga", 0.1616, 0.8301, 0.6005], ["Ga", 0.9968, 0.995, 0.603], ["Ga", 0.1626, 0.3284, 0.601], ["Ga", 0.3242, 0.6626, 0.6022], ["Ga", 0.3273, 0.1607, 0.6037], ["Ga", 0.489, 0.4997, 0.6015], ["Ga", 0.6604, 0.8313, 0.6021], ["Ga", 0.497, 0.9987, 0.6023], ["Ga", 0.6644, 0.3334, 0.6035], ["Ga", 0.8256, 0.6628, 0.6029], ["Ga", 0.8305, 0.1646, 0.6025], ["N", 0.1599, 0.6628, 0.5877], ["N", 0.3305, 0.9968, 0.5883], ["N", 0.1632, 0.1598, 0.5883], ["N", 0.3248, 0.498, 0.5876], ["N", 0.4931, 0.8298, 0.5888], ["N", 0.4946, 0.3316, 0.5901], ["N", 0.6599, 0.6647, 0.5884], ["N", 0.8308, 0.9976, 0.589], ["N", 0.665, 0.1675, 0.5888], ["N", 0.8273, 0.4985, 0.5883], ["N", 0.9929, 0.8285, 0.5885], ["N", 0.9953, 0.3288, 0.5877], ["Ga", 0.1663, 0.6663, 0.5462], ["Ga", 0.3335, 0.0001, 0.5467], ["Ga", 0.1665, 0.1652, 0.5467], ["Ga", 0.3323, 0.5, 0.5462], ["Ga", 0.4991, 0.833, 0.5468], ["Ga", 0.4992, 0.3328, 0.5474], ["Ga", 0.6661, 0.6667, 0.5467], ["Ga", 0.8335, 1.0, 0.547], ["Ga", 0.6669, 0.1673, 0.5469], ["Ga", 0.832, 0.5, 0.5466], ["Ga", 0.9986, 0.8328, 0.5467], ["Ga", 0.9994, 0.3323, 0.5462], ["N", 0.0, 0.5, 0.5328], ["N", 0.1667, 0.8333, 0.5328], ["N", 0.0, 0.0, 0.5328], ["N", 0.1667, 0.3333, 0.5328], ["N", 0.3333, 0.6667, 0.5328], ["N", 0.3333, 0.1667, 0.5328], ["N", 0.5, 0.5, 0.5328], ["N", 0.6667, 0.8333, 0.5328], ["N", 0.5, 0.0, 0.5328], ["N", 0.6667, 0.3333, 0.5328], ["N", 0.8333, 0.6667, 0.5328], ["N", 0.8333, 0.1667, 0.5328], ["Ga", 0.0, 0.5, 0.4908], ["Ga", 0.1667, 0.8333, 0.4908], ["Ga", 0.0, 0.0, 0.4908], ["Ga", 0.1667, 0.3333, 0.4908], ["Ga", 0.3333, 0.6667, 0.4908], ["Ga", 0.3333, 0.1667, 0.4908], ["Ga", 0.5, 0.5, 0.4908], ["Ga", 0.6667, 0.8333, 0.4908], ["Ga", 0.5, 0.0, 0.4908], ["Ga", 0.6667, 0.3333, 0.4908], ["Ga", 0.8333, 0.6667, 0.4908], ["Ga", 0.8333, 0.1667, 0.4908], ["N", 0.1667, 0.6667, 0.477], ["N", 0.3333, 1.0, 0.477], ["N", 0.1667, 0.1667, 0.477], ["N", 0.3333, 0.5, 0.477], ["N", 0.5, 0.8333, 0.477], ["N", 0.5, 0.3333, 0.477], ["N", 0.6667, 0.6667, 0.477], ["N", 0.8333, 1.0, 0.477], ["N", 0.6667, 0.1667, 0.477], ["N", 0.8333, 0.5, 0.477], ["N", 0.0, 0.8333, 0.477], ["N", 1.0, 0.3333, 0.477], ["Ga", 0.1667, 0.6667, 0.435], ["Ga", 0.3333, 1.0, 0.435], ["Ga", 0.1667, 0.1667, 0.435], ["Ga", 0.3333, 0.5, 0.435], ["Ga", 0.5, 0.8333, 0.435], ["Ga", 0.5, 0.3333, 0.435], ["Ga", 0.6667, 0.6667, 0.435], ["Ga", 0.8333, 1.0, 0.435], ["Ga", 0.6667, 0.1667, 0.435], ["Ga", 0.8333, 0.5, 0.435], ["Ga", 0.0, 0.8333, 0.435], ["Ga", 1.0, 0.3333, 0.435], ["N", 0.0, 0.5, 0.4213], ["N", 0.1667, 0.8333, 0.4213], ["N", 0.0, 0.0, 0.4213], ["N", 0.1667, 0.3333, 0.4213], ["N", 0.3333, 0.6667, 0.4213], ["N", 0.3333, 0.1667, 0.4213], ["N", 0.5, 0.5, 0.4213], ["N", 0.6667, 0.8333, 0.4213], ["N", 0.5, 0.0, 0.4213], ["N", 0.6667, 0.3333, 0.4213], ["N", 0.8333, 0.6667, 0.4213], ["N", 0.8333, 0.1667, 0.4213], ["Ga", 0.0, 0.5, 0.3793], ["Ga", 0.1667, 0.8333, 0.3793], ["Ga", 0.0, 0.0, 0.3793], ["Ga", 0.1667, 0.3333, 0.3793], ["Ga", 0.3333, 0.6667, 0.3793], ["Ga", 0.3333, 0.1667, 0.3793], ["Ga", 0.5, 0.5, 0.3793], ["Ga", 0.6667, 0.8333, 0.3793], ["Ga", 0.5, 0.0, 0.3793], ["Ga", 0.6667, 0.3333, 0.3793], ["Ga", 0.8333, 0.6667, 0.3793], ["Ga", 0.8333, 0.1667, 0.3793], ["N", 0.1667, 0.6667, 0.3655], ["N", 0.3333, 1.0, 0.3655], ["N", 0.1667, 0.1667, 0.3655], ["N", 0.3333, 0.5, 0.3655], ["N", 0.5, 0.8333, 0.3655], ["N", 0.5, 0.3333, 0.3655], ["N", 0.6667, 0.6667, 0.3655], ["N", 0.8333, 1.0, 0.3655], ["N", 0.6667, 0.1667, 0.3655], ["N", 0.8333, 0.5, 0.3655], ["N", 0.0, 0.8333, 0.3655], ["N", 1.0, 0.3333, 0.3655], ["H", 0.3333, 1.0, 0.3436], ["H", 0.1667, 0.1667, 0.3436], ["H", 0.3333, 0.5, 0.3436], ["H", 0.5, 0.8333, 0.3436], ["H", 0.6667, 0.6667, 0.3436], ["H", 0.6667, 0.1667, 0.3436], ["H", 0.8333, 0.5, 0.3436], ["H", 0.0, 0.8333, 0.3436], ["H", 1.0, 0.3333, 0.3436], ["Ga", 0.001, 0.4989, 0.9997], ["Ga", 0.1703, 0.8361, 0.0068], ["Ga", 0.005, 0.006, 0.9997], ["Ga", 0.1734, 0.3382, 0.0001], ["Ga", 0.3407, 0.6692, 0.0011], ["Ga", 0.3394, 0.1739, 0.9986], ["Ga", 0.506, 0.5028, 0.0001], ["Ga", 0.6756, 0.838, 0.9994], ["Ga", 0.5086, 0.0062, 0.0004], ["Ga", 0.6706, 0.3354, 0.9992], ["Ga", 0.8371, 0.6664, 0.9997], ["Ga", 0.8394, 0.1688, 0.9995], ["N", 0.1705, 0.6677, 0.0133], ["N", 0.3387, 0.0042, 0.0131], ["N", 0.1729, 0.1712, 0.0135], ["N", 0.3401, 0.5032, 0.0144], ["N", 0.5069, 0.838, 0.0138], ["N", 0.5068, 0.3377, 0.014], ["N", 0.672, 0.6702, 0.0135], ["N", 0.8377, 0.0038, 0.0142], ["N", 0.6741, 0.1718, 0.0138], ["N", 0.8367, 0.5007, 0.014], ["N", 0.0031, 0.8362, 0.0137], ["N", 0.0048, 0.335, 0.0138], ["Ga", 0.1668, 0.6647, 0.0563], ["Ga", 0.336, 0.0028, 0.0561], ["Ga", 0.1676, 0.1676, 0.0553], ["Ga", 0.3343, 0.4997, 0.0559], ["Ga", 0.5018, 0.8343, 0.0555], ["Ga", 0.5015, 0.3345, 0.0554], ["Ga", 0.6668, 0.6671, 0.0554], ["Ga", 0.8333, 0.0007, 0.0556], ["Ga", 0.6687, 0.1683, 0.0555], ["Ga", 0.8331, 0.4995, 0.0555], ["Ga", 0.9982, 0.8336, 0.0562], ["Ga", 0.0003, 0.3328, 0.0555], ["N", 0.0, 0.5, 0.0695], ["N", 0.1667, 0.8333, 0.0695], ["N", 0.0, 0.0, 0.0695], ["N", 0.1667, 0.3333, 0.0695], ["N", 0.3333, 0.6667, 0.0695], ["N", 0.3333, 0.1667, 0.0695], ["N", 0.5, 0.5, 0.0695], ["N", 0.6667, 0.8333, 0.0695], ["N", 0.5, 0.0, 0.0695], ["N", 0.6667, 0.3333, 0.0695], ["N", 0.8333, 0.6667, 0.0695], ["N", 0.8333, 0.1667, 0.0695], ["Ga", 0.0, 0.5, 0.1115], ["Ga", 0.1667, 0.8333, 0.1115], ["Ga", 0.0, 0.0, 0.1115], ["Ga", 0.1667, 0.3333, 0.1115], ["Ga", 0.3333, 0.6667, 0.1115], ["Ga", 0.3333, 0.1667, 0.1115], ["Ga", 0.5, 0.5, 0.1115], ["Ga", 0.6667, 0.8333, 0.1115], ["Ga", 0.5, 0.0, 0.1115], ["Ga", 0.6667, 0.3333, 0.1115], ["Ga", 0.8333, 0.6667, 0.1115], ["Ga", 0.8333, 0.1667, 0.1115], ["N", 0.1667, 0.6667, 0.1252], ["N", 0.3333, 1.0, 0.1252], ["N", 0.1667, 0.1667, 0.1252], ["N", 0.3333, 0.5, 0.1252], ["N", 0.5, 0.8333, 0.1252], ["N", 0.5, 0.3333, 0.1252], ["N", 0.6667, 0.6667, 0.1252], ["N", 0.8333, 1.0, 0.1252], ["N", 0.6667, 0.1667, 0.1252], ["N", 0.8333, 0.5, 0.1252], ["N", 0.0, 0.8333, 0.1252], ["N", 1.0, 0.3333, 0.1252], ["Ga", 0.1667, 0.6667, 0.1672], ["Ga", 0.3333, 1.0, 0.1672], ["Ga", 0.1667, 0.1667, 0.1672], ["Ga", 0.3333, 0.5, 0.1672], ["Ga", 0.5, 0.8333, 0.1672], ["Ga", 0.5, 0.3333, 0.1672], ["Ga", 0.6667, 0.6667, 0.1672], ["Ga", 0.8333, 1.0, 0.1672], ["Ga", 0.6667, 0.1667, 0.1672], ["Ga", 0.8333, 0.5, 0.1672], ["Ga", 0.0, 0.8333, 0.1672], ["Ga", 1.0, 0.3333, 0.1672], ["N", 0.0, 0.5, 0.181], ["N", 0.1667, 0.8333, 0.181], ["N", 0.0, 0.0, 0.181], ["N", 0.1667, 0.3333, 0.181], ["N", 0.3333, 0.6667, 0.181], ["N", 0.3333, 0.1667, 0.181], ["N", 0.5, 0.5, 0.181], ["N", 0.6667, 0.8333, 0.181], ["N", 0.5, 0.0, 0.181], ["N", 0.6667, 0.3333, 0.181], ["N", 0.8333, 0.6667, 0.181], ["N", 0.8333, 0.1667, 0.181], ["Ga", 0.0, 0.5, 0.223], ["Ga", 0.1667, 0.8333, 0.223], ["Ga", 0.0, 0.0, 0.223], ["Ga", 0.1667, 0.3333, 0.223], ["Ga", 0.3333, 0.6667, 0.223], ["Ga", 0.3333, 0.1667, 0.223], ["Ga", 0.5, 0.5, 0.223], ["Ga", 0.6667, 0.8333, 0.223], ["Ga", 0.5, 0.0, 0.223], ["Ga", 0.6667, 0.3333, 0.223], ["Ga", 0.8333, 0.6667, 0.223], ["Ga", 0.8333, 0.1667, 0.223], ["N", 0.1667, 0.6667, 0.2367], ["N", 0.3333, 1.0, 0.2367], ["N", 0.1667, 0.1667, 0.2367], ["N", 0.3333, 0.5, 0.2367], ["N", 0.5, 0.8333, 0.2367], ["N", 0.5, 0.3333, 0.2367], ["N", 0.6667, 0.6667, 0.2367], ["N", 0.8333, 1.0, 0.2367], ["N", 0.6667, 0.1667, 0.2367], ["N", 0.8333, 0.5, 0.2367], ["N", 0.0, 0.8333, 0.2367], ["N", 1.0, 0.3333, 0.2367], ["H", 0.3333, 1.0, 0.2586], ["H", 0.1667, 0.1667, 0.2586], ["H", 0.3333, 0.5, 0.2586], ["H", 0.5, 0.8333, 0.2586], ["H", 0.6667, 0.6667, 0.2586], ["H", 0.6667, 0.1667, 0.2586], ["H", 0.8333, 0.5, 0.2586], ["H", 0.0, 0.8333, 0.2586], ["H", 1.0, 0.3333, 0.2586], ["O", 0.793, 0.6545, 0.6421], ["O", 0.9592, 0.3343, 0.7456], ["O", 0.9912, 0.3519, 0.8011], ["Hf", 0.4163, 0.6217, 0.6726], ["O", 0.6804, 0.5025, 0.9169], ["O", 0.2086, 0.0588, 0.8899], ["Sc", 0.7954, 0.8078, 0.6668], ["Hf", 0.0195, 0.3468, 0.9344], ["O", 0.2283, 0.517, 0.7546], ["Sc", 0.8438, 0.3457, 0.6712], ["Sc", 0.9372, 0.9827, 0.7241], ["O", 0.9959, 0.0125, 0.9617], ["Hf", 0.498, 0.3248, 0.9323], ["Hf", 0.3969, 0.5189, 0.771], ["O", 0.114, 0.3057, 0.8563], ["O", 0.7806, 0.0014, 0.7471], ["O", 0.4876, 0.8345, 0.6899], ["Hf", 0.8755, 0.0083, 0.9313], ["Sc", 0.1364, 0.4419, 0.7158], ["Sc", 0.0342, 0.5084, 0.7697], ["O", 0.3227, 0.1268, 0.6427], ["O", 0.5386, 0.7201, 0.7692], ["O", 0.3036, 0.4422, 0.696], ["Hf", 0.9744, 0.7016, 0.7257], ["O", 0.7198, 0.0872, 0.7938], ["Hf", 0.2053, 0.6733, 0.8877], ["O", 0.5348, 0.0167, 0.9614], ["O", 0.3013, 0.4929, 0.8102], ["O", 0.6562, 0.8447, 0.6417], ["O", 0.6785, 0.9991, 0.9165], ["O", 0.2373, 0.6334, 0.6948], ["Sc", 0.5737, 0.0944, 0.8209], ["O", 0.1313, 0.8009, 0.6937], ["Hf", 0.1259, 0.4544, 0.833], ["O", 0.8288, 0.9964, 0.6869], ["O", 0.9794, 0.4833, 0.6395], ["O", 0.2707, 0.1769, 0.7942], ["O", 0.6728, 0.171, 0.6867], ["O", 0.6067, 0.6513, 0.6845], ["O", 0.4671, 0.5124, 0.6408], ["O", 0.4323, 0.9146, 0.7471], ["O", 0.3557, 0.3646, 0.9131], ["O", 0.8487, 0.3391, 0.9155], ["O", 0.85, 0.1739, 0.9588], ["Sc", 0.8316, 0.884, 0.84], ["Sc", 0.5079, 0.8452, 0.9403], ["Hf", 0.0427, 0.7152, 0.8319], ["O", 0.142, 0.8748, 0.8024], ["O", 0.8869, 0.7954, 0.7031], ["O", 0.5228, 0.1784, 0.9099], ["Sc", 0.614, 0.4958, 0.6627], ["O", 0.0535, 0.5605, 0.857], ["Hf", 0.6756, 0.1735, 0.9327], ["O", 0.1572, 0.7205, 0.7447], ["O", 0.7993, 0.9736, 0.8717], ["O", 0.3679, 0.1977, 0.9609], ["O", 0.044, 0.6836, 0.9108], ["O", 0.1255, 0.1154, 0.6949], ["O", 0.6887, 0.8432, 0.9596], ["O", 0.1459, 0.815, 0.64], ["Hf", 0.5957, 0.8689, 0.8783], ["Sc", 0.1733, 0.9786, 0.6681], ["O", 0.9941, 0.9805, 0.6437], ["O", 0.1486, 0.2968, 0.639], ["Sc", 0.8706, 0.5309, 0.9323], ["O", 0.8673, 0.8383, 0.9141], ["O", 0.8344, 0.6525, 0.961], ["O", 0.5255, 0.6908, 0.9142], ["O", 0.5363, 0.498, 0.8043], ["Hf", 0.3261, 0.8437, 0.711], ["O", 0.6672, 0.3235, 0.9591], ["Sc", 0.6979, 0.6757, 0.9346], ["O", 0.9408, 0.54, 0.693], ["Sc", 0.4298, 0.2739, 0.8191], ["O", 0.5008, 0.331, 0.6885], ["O", 0.3944, 0.8378, 0.9035], ["O", 0.9901, 0.4858, 0.9608], ["Sc", 0.3811, 0.0225, 0.8776], ["O", 0.3944, 0.3657, 0.8555], ["O", 0.5223, 0.0197, 0.6413], ["Hf", 0.1106, 0.6464, 0.6633], ["O", 0.1846, 0.5074, 0.9136], ["O", 0.3641, 0.6771, 0.9621], ["O", 0.995, 0.3113, 0.6878], ["O", 0.666, 0.3448, 0.6438], ["O", 0.1856, 0.3775, 0.9614], ["Sc", 0.2076, 0.2412, 0.8831], ["O", 0.3219, 0.6132, 0.8605], ["Hf", 0.6551, 0.9976, 0.6685], ["Sc", 0.7144, 0.484, 0.7895], ["O", 0.6181, 0.7449, 0.8472], ["O", 0.8561, 0.5969, 0.8166], ["O", 0.3546, 0.0247, 0.6941], ["O", 0.9566, 0.8175, 0.8549], ["O", 0.2018, 0.833, 0.866], ["Hf", 0.4492, 0.5512, 0.8404], ["O", 0.2944, 0.6506, 0.6417], ["O", 0.555, 0.0008, 0.8597], ["O", 0.9341, 0.0099, 0.806], ["O", 0.8717, 0.5525, 0.757], ["O", 0.835, 0.1602, 0.6428], ["Sc", 0.502, 0.1697, 0.667], ["O", 0.0228, 0.8848, 0.7494], ["O", 0.4157, 0.3878, 0.7465], ["O", 0.1476, 0.6402, 0.8041], ["O", 0.0563, 0.1395, 0.755], ["O", 0.5089, 0.5066, 0.9596], ["O", 0.0253, 0.1876, 0.9135], ["Hf", 0.9113, 0.1779, 0.7732], ["Sc", 0.3368, 0.2902, 0.7107], ["Hf", 0.0128, 0.1664, 0.665], ["O", 0.419, 0.1162, 0.8412], ["Hf", 0.5924, 0.9176, 0.768], ["O", 0.4564, 0.9097, 0.8011], ["Sc", 0.048, 0.86, 0.8931], ["Hf", 0.3535, 0.5206, 0.9351], ["O", 0.6125, 0.2894, 0.8034], ["Sc", 0.2692, 0.82, 0.7821], ["Hf", 0.0923, 0.0182, 0.7843]]}, "definitions": "The barrier for holes is the channel's valence edge less the insulator's, and that for electrons is the insulator's conduction edge less the channel's. By our own rule, the glass's valence edge passes over one filled level for every 20 anions, which in oxides usually puts it 0.2 to 0.7 eV under the highest, and with nitrogen can put it further. Its conduction edge passes over up to as many empty levels that are spread over fewer than ten atoms.", "run_times": ["r²SCAN and HSE06 on the channel's crystal (4 atoms): 11 s on 16 vCPUs (Intel Xeon).", "melt, quench and vibrations of the glass with PET-MAD, 6 runs (99 atoms): 1,914 to 2,050 s each on 4 vCPUs (AMD EPYC).", "r²SCAN relaxation of the glass in the DFT code, 6 runs (99 atoms): 105 to 473 s each on 16 vCPUs (AMD EPYC, Intel Xeon).", "levels of the glass in the DFT code, once with HSE06 and twice with dielectric-dependent PBE0, 6 runs (99 atoms): 345 to 867 s each on 16 vCPUs (AMD EPYC, Intel Xeon).", "melt and quench of the insulator on the channel with PET-MAD, 10 runs (287 atoms): 755 to 1,766 s each on 16 vCPUs (AMD EPYC, Intel Xeon).", "r²SCAN relaxation of the stack in the DFT code, 10 runs (377 atoms): 460 to 949 s each on 16 vCPUs (AMD EPYC, Intel Xeon)."]}